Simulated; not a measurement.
{"formula": "TlBiTe2", "space_group": "R-3m", "property": "point defect", "of": {"defect": "interstitial Tl"}, "method": {"name": "r²SCAN+rVV10 supercell at one k-point, searched from several starting structures in PBEsol, corrected for its size, and set against HSE06's band edges", "program": "VASP 6.6.1, with our DFT code for the band edges and the permittivity, and pydefect 0.10.1 for the correction"}, "notes": ["Charges from +1 to −1 were calculated, in a supercell of 48 atoms whose images lie 12.2 Å apart. There, at one mean-value k-point, away from Γ, VASP relaxed six defect structures with PBEsol, and then, with r²SCAN+rVV10, the best at each charge that the defect held. A relaxation stops, often at its first step in the second functional, once it is predicted to gain under 4 meV more in the first or 8 meV in the second, and that gain is counted. One that runs out of steps may have up to 50 meV left. The size correction (after Kumagai and Oba) uses a static permittivity of 65 to 114 by axis.", "Only its likeliest places were calculated, so a lower one may have been missed. Only the nearest neighbours are listed, so longer bonds may be left out.", "The remaining notes are on the crystal's structure and ground state.", "Without spin–orbit coupling, the gap in r²SCAN+rVV10 of a compound of Pb, Bi or Po can be far wider than the real one, as it is in PbTe and Bi₂Te₃.", "With spin–orbit coupling a gap in r²SCAN+rVV10 is usually too narrow, so it needn't be nearer the real one than the gap without."], "values": {"host_band_gap_eV": 0.67, "stable_charges": [1, 0], "transition_levels": [{"charges": "+1/0", "above_valence_band_eV": 0.67, "below_conduction_band_eV": 0.0, "kind": "shallow donor"}], "formation_energy_with_fermi_level_at_valence_band_top_eV": {"+1": 0.96, "0": 1.62}, "formation_energy_with_fermi_level_in_mid_gap_eV": 1.29, "growth_for_these_energies": {"favours_the_defect": "most", "chemical_potentials_from_elements_at_0_K_eV": {"Tl": -0.27}, "in_equilibrium_with": ["elemental Bi", "solid Tl₉BiTe₆ from the Materials Project"]}, "opposite_growth": {"chemical_potentials_from_elements_at_0_K_eV": {"Tl": -0.71}, "in_equilibrium_with": ["elemental Te", "solid Bi₂Te₃ from the Materials Project"], "adds_to_formation_energy_eV": 0.44}}, "structure": {"cell": {"a": 4.522, "c": 23.504}, "sites": [["Tl", "3a", 0, 0, 0], ["Bi", "3b", 0, 0, 0.5], ["Te", "6c", 0, 0, 0.242]], "relaxed_in": "r²SCAN+rVV10", "starting_structure": "a calculated one from the Materials Project"}, "ground_state": {"method": "r²SCAN+rVV10", "program": "our DFT code", "energy_above_hull_meV_per_atom": 0, "magnetic_order": "none"}, "notes_on_the_results": {"notes": ["Aligned by the mean electrostatic potential, HSE06's valence-band top lies 0.10 eV below r²SCAN+rVV10's, and its conduction-band bottom 0.02 eV above r²SCAN+rVV10's, whose gap is 0.55 eV with the supercell's settings. Spin–orbit coupling is left out, and may narrow that gap by up to about 1 eV. Unless it is said below, a deep level stays put while those edges move, so its depth changes by that edge's shift.", "The level (+1/0) is shallow: no deeper state of its electron was found by a search that began in PBEsol, and a hydrogen-like model with a calculated band mass of 0.16 free-electron masses binds it by under 0.01 eV.", "At a charge of +1, it has 4 Te at 3.11 to 3.20 Å, 3 Tl at 3.12 to 3.21 Å and 1 Bi at 3.45 Å.", "From its element at 0 K, whatever else that would form, it costs 0.27 eV less."], "on_the_method": {"known_error": "This sort of defect wasn't checked systematically, but donors' levels deeper than 0.1 eV were 0.4 eV from measured ones on average, and anion vacancies' 0.6 eV; formation energies were 0.5 eV off for Schottky and Frenkel pairs, nearly all in halides, and a like calculation of neutral oxygen vacancies was 0.8 eV off."}}, "run_times": {"this_property": ["Our DFT code, r²SCAN single point, 2 runs (4 atoms): 7 s (64 k-points) and 10 s (256 k-points) on 4 vCPUs (AMD EPYC).", "Our DFT code, r²SCAN single point with band energies, 3 runs (4 atoms, 196 k-points): from 5 s (bands at 11 k-points) to 15 s (bands at 98 k-points) on 4 vCPUs (AMD EPYC), summing to 27 s.", "Our DFT code, HSE06 single point with band energies (4 atoms, 108 k-points, bands at 2 k-points): 33 s on 16 vCPUs (AMD EPYC).", "Our DFT code, r²SCAN single point with band energies (4 atoms, 196 k-points, bands at 4 k-points): 8 s on 4 vCPUs (Intel Xeon 6975P-C).", "Our DFT code, r²SCAN DFPT Γ-point phonons, permittivity and Born charges with their ground state (4 atoms, 256 k-points, further k-points of its own for the field's response): 3.3 min on 4 vCPUs (Intel Xeon Platinum 8175M).", "pydefect, finite-size charge corrections, 6 runs: 2 to 3 s each on 4 vCPUs, summing to 14 s.", "Its runs, timed or not, include those on the perfect crystal, and any on an element, but not those behind its hull of competing phases."]}}